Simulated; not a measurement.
{"formula": "K2MnSnI6", "space_group": "R-3", "property": "refractive index and optical absorption", "method": {"name": "r²SCAN+U+rVV10 by independent particles, moved to HSE06's gap, without excitons, local fields, phonons or spin–orbit coupling", "program": "dft", "known_error": "We have no test on magnets, and in our tests on 54 other crystals with direct gaps over 1.2 eV, it missed the refractive index measured below the gap by 3% on average."}, "notes": ["In a magnet one shift for all transitions is crude, and those within an ion's own shell, which colour many such crystals, are missing. If p, d or f levels of I form a band edge, spin–orbit coupling mixes them, which can brighten a weak or forbidden transition, though not one that parity forbids.", "Spin–orbit coupling, which is left out, narrows the band gap by an estimated 0.10 eV, and may move the onsets by as much.", "The onsets share the error of HSE06's gap. We have no test on such magnets, and in our tests on 44 magnetic insulators of 3d metals HSE06 missed the measured gap by 0.7 eV on average.", "The remaining notes are on the crystal's structure and ground state.", "In our tests on five chlorides and bromides, the gap in r²SCAN with a U was up to 1.5 eV too narrow.", "r²SCAN+U+rVV10 can choose the wrong magnetic order, or give one to a crystal that really has none."], "caution": "Some of these results are doubtful; see the notes after them.", "structure": {"cell": {"a": 8.34, "c": 20.084}, "sites": [["K", "6c", 0, 0, 0.2196], ["Mn", "3a", 0, 0, 0], ["Sn", "3b", 0, 0, 0.5], ["I", "18f", 0.0167, 0.4155, 0.748]], "relaxed_in": "r²SCAN+U+rVV10 (U = 1.7 eV on Mn)", "starting_structure": "a calculated one from the Alexandria database"}, "values": {"refractive_index_at_long_wavelengths": 2.21, "electronic_permittivity": 4.87, "refractive_index_at_589_nm": 2.4, "refractive_index_at_589_nm_by_polarisation": {"across c": 2.42, "along c": 2.38}, "birefringence_at_long_wavelengths": 0.028, "birefringence_at_589_nm": 0.033, "abbe_number": null, "onset_of_direct_absorption_at_1_per_μm_eV": 2.82, "onset_above_band_gap_eV": 0.21, "onset_of_direct_absorption_at_10_per_μm_eV": 3.01, "direct_absorption_at_589_nm_per_μm": 0, "efficiency_of_an_ideal_solar_cell_0.5_μm_thick_by_direct_absorption_percent": 6.6}, "ground_state": {"method": "r²SCAN+U+rVV10", "program": "dft", "energy_above_hull_meV_per_atom": 48, "magnetic_order": "antiferromagnetic"}, "notes_on_the_results": {"notes": ["Every transition is moved up by 0.38 eV, which makes the least direct gap 2.65 eV, as in HSE06. The band gap in HSE06 is 2.60 eV, and without phonons nothing is absorbed between the two.", "The transition across r²SCAN+U+rVV10's least direct gap is forbidden or nearly so: its Kane energy 2|p|²/m is under 0.01 eV. The first transition at that point whose mean Kane energy is 1 eV or more lies 0.35 eV higher.", "The polarisations' onsets lie close together: their spread, from where one reaches 1 per μm to where all do, is 0.06 eV.", "Up to 10 eV, the mean ε₂, smoothed by 0.1 eV, has peaks of 6.6 at 4.0 eV and 6.4 at 7.7 eV.", "The mean index rises by 0.2183 from 656 to 486 nm, for an Abbe number of 6.4, which doesn't count, since the crystal absorbs at or near those wavelengths.", "Sunlight (AM1.5G) offers 5.0 mA/cm² above the band gap of 2.60 eV, of which a film 500 nm thick on a mirror, with no reflection at its front, absorbs 3.1 by direct transitions. With only the radiative loss of a perfect absorber with that gap, a film's efficiency would be 6.6%.", "The order of its spins splits polarisations that the given structure makes alike, so the spread of the onsets is unsure, and the birefringence may owe something to that order."]}, "run_times": {"this_property": ["HSE06 single point with band energies (20 atoms, 12 k-points, bands at 8 k-points, spin-polarised): 63 s on 32 vCPUs (AMD EPYC).", "PBEsol+U single point (20 atoms, 4 k-points, spin-polarised): 19 s on 4 vCPUs (Intel Xeon).", "HSE06 single point (20 atoms, 12 k-points, spin-polarised): 40 s on 32 vCPUs (Intel Xeon).", "r²SCAN+U+rVV10 single point with independent-particle optics (20 atoms, 64 k-points, 293 bands, k·p interpolation between the k-points, spin-polarised): 7.4 min on 16 vCPUs (Intel Xeon).", "r²SCAN+U+rVV10 single point with independent-particle optics (20 atoms, 64 k-points, 1 k-point for the optics, 54 empty bands, spin-polarised): 4.2 min on 16 vCPUs (Intel Xeon).", "Together these used 4.0 vCPU-hours."]}}